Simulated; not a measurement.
{"formula": "CrSeS", "space_group": "P-6m2", "property": "orbital make-up of the electronic states", "method": {"name": "r²SCAN+rVV10, with Löwdin's projections of the states", "program": "our DFT code", "known_error": "In our tests on 61 crystals, our DFT code and VASP agreed within 0.05 eV on a centre and 1 point on a share nine times in ten, but another choice of orbitals often changes a share by 10 to 60% of itself, and typically moves a centre by 0.1 eV, or by 0.3 for an early metal's d and 0.7 for a metal's p."}, "notes": ["Our DFT code projects the states on free atoms' orbitals, made orthogonal by Löwdin's method, and our own script averages over energy, so counts and shares are approximate.", "A shell's centre is the mean energy of the middle 80% of its filled states, over all its element's atoms, and its marks are the means around their 10% and 90% points. Its count includes its share of the bonds, so a formally empty shell has one too.", "Energies are from the valence-band top, and states are counted down to −17 eV. A shell may have gaps between its marks, so its centre is a mean and needn't be a level. Weight in a distant band can pull a mark far out, and the centre too.", "The shares of the highest filled and the lowest empty state are means over any states that are degenerate with them. Those within 0.3 eV can differ, since a flatter band nearby can outweigh that state.", "The rest of the states lies in shells that aren't named, such as most elements' outer s, or in no orbital, as between the atoms. Most metals' empty p shells aren't projected on, so their neighbours' counts and shares take in part of that weight.", "These states are calculated without spin–orbit coupling, which would split Se 4p.", "The remaining notes are on the crystal's structure and ground state.", "r²SCAN+rVV10 can choose the wrong magnetic order, or give one to a crystal that really has none."], "caution": "The crystal's structure or ground state is in some doubt; see the notes after the results.", "structure": {"cell": {"a": 3.211, "c": 12.511}, "sites": [["Cr", "1a", 0, 0, 0], ["Cr", "1b", 0, 0, 0.5], ["Se", "2h", "1/3", "2/3", 0.1274], ["S", "2i", "2/3", "1/3", 0.3855]], "relaxed_in": "r²SCAN+rVV10", "starting_structure": "a calculated one from the Open Quantum Materials Database"}, "values": {"filled_shells": {"Cr 3d": {"electrons_per_atom": 5.0, "centre_eV": -2.38, "lower_mark_eV": -6.2, "upper_mark_eV": -0.6}, "Se 4p": {"electrons_per_atom": 4.3, "centre_eV": -2.95, "lower_mark_eV": -5.3, "upper_mark_eV": -0.8}, "S 3p": {"electrons_per_atom": 4.4, "centre_eV": -3.42, "lower_mark_eV": -5.6, "upper_mark_eV": -1.2}}, "shares_within_0.3_eV_of_the_valence_band_top_percent": {"Cr 3d": 57, "Se 4p": 36, "S 3p": 3, "the rest": 3}, "shares_within_0.3_eV_of_the_conduction_band_bottom_percent": {"Cr 3d": 61, "S 3p": 34, "Se 4p": 1, "the rest": 4}, "shares_of_the_highest_filled_state_percent": {"Se 4p": 48, "Cr 3d": 46, "S 3p": 2, "the rest": 4}, "shares_of_the_lowest_empty_state_percent": {"Cr 3d": 63, "S 3p": 33, "Se 4p": 1, "the rest": 4}}, "ground_state": {"method": "r²SCAN+rVV10", "program": "our DFT code", "energy_above_hull_meV_per_atom": 214, "magnetic_order": "antiferromagnetic"}, "notes_on_the_results": {"notes": ["The remaining notes are on the crystal's structure and ground state.", "A non-collinear magnetic order, of which none was calculated, is likely to be lower.", "In its magnetic order, a distortion strains the crystal by up to 0.6% and shifts atoms by up to 0.01 Å, which is averaged out in the structure that is given.", "Calculated moments can open a gap as narrow as this crystal's in one that is really a metal, as r²SCAN's do in TaSe₂, though a real gap may also be wider."]}, "run_times": {"this_property": ["Our DFT code, r²SCAN+rVV10 single point with density of states (24 atoms, 126 k-points, 450-point k-mesh for the density of states, spin-polarised): 3.0 min on 16 vCPUs (AMD EPYC)."]}}